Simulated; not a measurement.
{"formula": "Cs3Cu2I5", "space_group": "Pnma", "property": "relaxed structure and ground state", "method": {"name": "vdW-DF2", "program": "VASP 6.6.1", "in_general": "The crystal is relaxed with density functional theory in VASP, a plane-wave PAW code, using vdW-DF2, a nonlocal van der Waals functional, with spin. DFT starts from a learned potential's guess (PET-MAD or PET-OMat) where that lies near the starting structure, and from the starting structure too where the guess goes far. A few collinear magnetic orders are tried wherever a moment survives, and the relaxation keeps the starting symmetry unless such an order lowers it. All this is at 0 K, for perfectly ordered crystals, without zero-point energy, spin–orbit coupling or a Hubbard U. VASP gives the energies, forces and stresses, and our own optimiser moves the atoms and the cell, with the stress corrected for the finite cutoff.", "caveats": ["Spin–orbit coupling, which is left out, may narrow this gap. In our tests on 207 iodides, pooled over methods from PBE and r²SCAN to hybrids and G₀W₀, it took 0.2 eV off the gap in the median, and up to 0.5."]}, "values": {"volume_Å3_per_atom": 46.55, "density_g_per_cm3": 4.14, "formation_energy_eV_per_atom": -1.109, "band_gap_eV": 2.1, "least_direct_gap_eV": 2.1, "magnetic_order": "none"}, "structure": {"cell": {"a": 10.551, "b": 12.029, "c": 14.67}, "sites": [["Cs", "4c", 0.0852, 0.25, 0.0483], ["Cs", "8d", 0.0492, 0.5132, 0.3212], ["Cu", "4c", 0.1987, 0.25, 0.4498], ["Cu", "4c", 0.2526, 0.25, 0.6245], ["I", "4c", 0.164, 0.25, 0.7929], ["I", "4c", 0.2964, 0.25, 0.2844], ["I", "4c", 0.4557, 0.25, 0.0119], ["I", "8d", 0.1913, 0.5539, 0.0547]], "relaxed_in": "vdW-DF2", "starting_structure": "a measured one from the Crystallography Open Database", "before_relaxation": {"space_group": "Pnma", "cell": {"a": 10.174, "b": 11.653, "c": 14.362}, "sites": [["Cs", "4c", 0.0948, 0.25, 0.0506], ["Cs", "8d", 0.0524, 0.5103, 0.3217], ["Cu", "4c", 0.2125, 0.25, 0.4527], ["Cu", "4c", 0.2409, 0.25, 0.6299], ["I", "4c", 0.1574, 0.25, 0.7931], ["I", "4c", 0.3012, 0.25, 0.2837], ["I", "4c", 0.4682, 0.25, 0.0108], ["I", "8d", 0.1918, 0.5609, 0.0516]]}}, "measured": ["Measured at an unlisted temperature: a = 10.174 Å, b = 11.653 Å and c = 14.362 Å (Jiang et al., RSC Advances, 2023; COD 7246300). The relaxed volume is 9.3% larger. In the measured cell, the relaxed fractional coordinates put every atom within 0.15 Å of its measured place."], "notes_on_the_results": {"notes": ["Relaxed Cs₃Cu₂I₅: space group Pnma, 40 atoms in the primitive cell, 46.55 Å³ per atom, 4.14 g/cm³", "Neighbours: Cs1 has 8 I at 3.82 to 4.12 Å and 1 Cu at 4.08 Å [CsI₈ triangular dodecahedron]. Cs2 has 9 I at 3.99 to 4.46 Å and 2 Cu at 4.01 and 4.35 Å. Cu1 has 4 I (1 at 2.63, 1 at 2.64 and 2 at 3.05 Å) and 1 Cu at 2.63 Å [CuI₄ tetrahedron, uneven bonds, angles 101 to 125°]. Cu2 has 1 Cu at 2.63 Å and 3 I at 2.64 Å [CuI₃, flat, with angles of 116 and 127°]. I1 and I3 have 1 Cu at 2.63 to 2.64 Å and 5 Cs at 3.84 to 4.18 Å. I2 has 1 Cu at 2.64 Å and 6 Cs at 3.91 to 4.42 Å. I4 has 2 Cu at 2.64 and 3.05 Å (54° apart) and 5 Cs at 3.82 to 4.46 Å.", "Formation energy: −1.109 eV per atom, from bcc Cs (space group Im-3m), fcc Cu (space group Fm-3m) and solid I₂ (space group Cmce).", "Magnetism: no moments survive from a start with parallel spins.", "Band gap (vdW-DF2): 2.10 eV, direct, at Γ. Spin–orbit coupling, which is left out, may narrow this gap. In our tests on 207 iodides, pooled over methods from PBE and r²SCAN to hybrids and G₀W₀, it took 0.2 eV off the gap in the median, and up to 0.5."]}, "run_times": {"this_calculation": ["The learned potential PET-MAD, first guess at the structure, which DFT may not use (40 atoms): 18 s on 4 vCPUs (AMD EPYC).", "VASP, vdW-DF2 single point (40 atoms, 4 k-points, spin-polarised, light settings): 15 min on 32 vCPUs (Intel Xeon).", "The learned potential PET-OMat, finite-difference Hessian to precondition DFT's relaxation, 2 runs (40 atoms): 14 to 15 s each on 4 vCPUs (AMD EPYC).", "VASP, vdW-DF2 relaxation, 2 runs (40 atoms): 29 min (4 k-points, 7 steps) and 74 min (18 k-points, 3 steps) on 32 vCPUs.", "VASP, vdW-DF2 single point with band energies (40 atoms, 8 k-points, bands at 47 k-points): 98 min on 32 vCPUs (AMD EPYC).", "Together these used 115 vCPU-hours."]}}